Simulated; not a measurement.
{"formula": "Ba2PdAs2", "space_group": "C2/m", "property": "optical response and colour of a metal", "method": {"name": "r²SCAN+rVV10", "program": "dft", "known_error": "In our tests on 21 metals, its reflectance near 633 nm missed the measured one by 4 percentage points in the median, but by 19 to 28 in copper, TiN and AuAl₂, and in an earlier test by 38 in VN."}, "notes": ["The spectrum is that of independent particles, without local fields or spin–orbit coupling. The free electrons' damping isn't calculated, but taken as 0.1 eV. The transitions between bands are smeared by 0.1 eV, and their lifetimes, which would smooth peaks and dips, are left out.", "A reflectance is a flat surface's at normal incidence, and the colour is that of its mirror reflection in daylight. They and ε are means over polarisations. The film is free-standing and has that mean ε, and the sunlight is AM1.5G. The sphere is far smaller than the wavelength, and a value for a range is a mean over photon energy.", "The lowest plasmon is taken as the first energy at which ε₁ rises through zero with an ε₂ under 2, or under 5 if that zero is sharp. The strongest peak of energy loss can lie far higher. Over 8 eV ε₁ often grazes zero, so the plasmon can be many eV wide, and another zero could have counted. Its energy hasn't been tested against measurement."], "values": {"unscreened_plasma_energy_of_free_electrons_eV": 2.0, "least_unscreened_plasma_energy_over_polarisations_eV": 0.92, "polarisation_of_plasmon_and_onset": "in the direction in which the crystal conducts best", "lowest_plasmon_eV": 10.76, "interband_onset_eV": null, "reflectance_percent": {"450 nm": 37, "550 nm": 35, "633 nm": 36, "650 nm": 36}, "permittivity_at_633_nm": {"ε1": 5.9, "ε2": 9.8}, "interband_ε2": {"0.5 eV": 17, "0.75 eV": 9.7, "1 eV": 13, "1.25 eV": 6.4, "1.5 eV": 6.5, "2 eV": 9.4, "3 eV": 8.5, "5 eV": 6.9}, "colour_CIELAB": {"L*": 66, "a*": 1, "b*": -2, "C*": 2}, "sunlight_absorbed_by_an_opaque_piece_percent": 62, "daylight_through_a_10_nm_film_percent": 42, "width_of_hyperbolic_range_eV": 0.44, "absorption_of_a_small_sphere_in_water_um2_per_um3": {"400 to 700 nm": 15, "700 to 1350 nm": 7.3}, "mean_interband_ε2_from_800_to_2500_nm": 9.8}, "structure": {"cell": {"a": 12.062, "b": 4.306, "c": 11.644, "beta": 109.15}, "sites": [["Ba", "4i", 0.0838, 0, 0.4012], ["Ba", "4i", 0.3031, 0, 0.8611], ["Pd", "4i", 0.4274, 0, 0.1818], ["As", "4i", 0.0395, 0, 0.9119], ["As", "4i", 0.3453, 0, 0.3532]], "relaxed_in": "r²SCAN+rVV10", "starting_structure": "a calculated one from the Alexandria database"}, "ground_state": {"method": "r²SCAN+rVV10", "program": "dft", "energy_above_hull_meV_per_atom": 32, "magnetic_order": "none"}, "notes_on_the_results": {"notes": ["The free electrons' plasma energy is 2.00 eV (3.1 along b, 1.2 at 6° from a and 0.9 nearly perpendicular to the ab plane). The plasmon is given for light polarised in the direction in which the crystal conducts best. That polarisation's ε₁ first rises through zero at 1.26 eV, but with an ε₂ of 4.7 that is too damped to count as a plasmon. With such a loss a zero counts only if its width is under a fifth of its energy, and this one's width is 0.48 eV. The lowest zero that is sharp, or has little loss, is the plasmon at 10.76 eV.", "Up to 8 eV, the mean ε₂ of the transitions between bands has a local peak of 11 at 1.8 eV. For light polarised in the direction in which the crystal conducts best, the ε₂ of the transitions between bands is already over 1 at 0.3 eV, the lowest energy that is looked at, so no onset is given. A clear window, in which it stays under 1 just above the plasmon, is looked for only where the plasmon lies under 5 eV.", "At 633 nm, by axis, ε is 3.6 + 6.9i along b, 5.0 + 16i at 18° from c and 9.0 + 6.0i at 37° from a. Depending on the polarisation, the reflectance runs from 30 to 46%, a contrast of 17 points by the unrounded values.", "Between 0.5 and 5 eV, a small sphere of it in water absorbs with its most prominent peak at 1.20 eV, where its cross-section for each volume is 11 μm² per μm³ and ε is −1.1 + 4.9i for the polarisation that absorbs most. By 5 eV that cross-section has risen further, to 50. The sphere's plasmon needs ε₁ near −3.5 and a small ε₂.", "From 0.59 eV to 1.03 eV the crystal is hyperbolic: ε₁ is negative for one polarisation and positive for another, and in both larger in size than ε₂. The loss matters least at 0.88 eV, where ε is −12 + 9.9i along b and 8.3 + 2.4i at 46° from a. Its lower end is set by the positive ε₁, and just beyond it ε is 14 + 14i at 31° from c. Its upper end is set by the positive ε₁, and just beyond it ε is 11 + 16i at 6° from a."]}, "run_times": {"this_property": ["r²SCAN+rVV10 single point with independent-particle optics (10 atoms, 240 k-points, 177 bands, k·p interpolation between the k-points): 64 s on 16 vCPUs (AMD EPYC)."]}}